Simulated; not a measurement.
{"formula": "Tl2ZrCl6", "space_group": "Fm-3m", "property": "band gap", "method": {"name": "HSE06, without phonons or spin–orbit coupling, but for the values that name the coupling", "program": "dft"}, "notes": ["The change that spin–orbit coupling makes to the gap is from HSE06 made self-consistent with it.", "In our tests on five halides of Tl or Pb, HSE06's gap with the coupling was 0.4 to 1.0 eV narrower than the measured one."], "values": {"band_gap_eV": 4.52, "gap_type": "indirect", "valence_top_at": "X", "conduction_bottom_at": "Γ", "least_direct_gap_eV": 4.69, "least_direct_gap_at": "X", "band_gap_with_spin_orbit_eV": 4.5, "least_direct_gap_with_spin_orbit_eV": 4.66}, "structure": {"cell": {"a": 9.92}, "sites": [["Tl", "8c", 0.25, 0.25, 0.25], ["Zr", "4a", 0, 0, 0], ["Cl", "24e", 0.2483, 0, 0]], "relaxed_in": "r²SCAN+rVV10", "starting_structure": "a calculated one, made by putting other elements into a structure from the Materials Project or the Crystallography Open Database and relaxing it with the learned potential PET-OMat"}, "ground_state": {"method": "r²SCAN+rVV10", "program": "dft", "energy_above_hull_meV_per_atom": 0, "band_gap_eV": 3.81, "band_gap_with_spin_orbit_eV": 3.79, "magnetic_order": "none"}, "notes_on_the_results": {"on_the_method": {"known_error": "In our tests on ten ionic halides to which it gave 4 to 6 eV, HSE06 was 1.1 to 2.6 eV narrower than the measured band gap."}}, "run_times": {"this_property": ["HSE06 single point with band energies (9 atoms, 3×3×3 k-mesh, bands at 3 k-points): 5 s on 16 vCPUs (AMD EPYC).", "HSE06 single point (9 atoms, 16 k-points): 9 s on 16 vCPUs (Intel Xeon).", "HSE06+SOC single point (9 atoms, 16 k-points): 22 s on 16 vCPUs (Intel Xeon).", "Together these used 9.6 vCPU-minutes."]}}